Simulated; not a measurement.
{"formula": "Mg2ZnS3", "space_group": "Cc", "property": "point defect", "of": {"defect": "Zn on Mg's site", "site": ["Mg", "4a", 0.001, 0.2529, 0.5003]}, "method": {"name": "r²SCAN supercell at one k-point, searched from several starting structures in PBEsol, corrected for its size, and set against HSE06's band edges", "program": "VASP 6.6.1, with our DFT code for the band edges and the permittivity, and pydefect 0.10.1 for the correction"}, "notes": ["An electron that might trap itself beside it wasn't sought. Only the nearest neighbours are listed, so longer bonds may be left out. HSE06 often makes so wide a gap too narrow, by a few tenths of an eV or, in the widest, by over 2 eV, so levels may lie further from one edge or both than is given, and one just inside the true gap may be missed. The edges' error also passes into the formation energies of charged states, and of those with a shallow or localised carrier.", "The remaining notes are on the crystal's structure and ground state.", "The gap in r²SCAN is typically 20 to 30% too narrow, by our tests."], "caution": "Some of these results are doubtful; see the notes after them.", "values": {"host_band_gap_eV": 4.1, "stable_charges": [0], "transition_levels": [], "formation_energy_with_fermi_level_at_valence_band_top_eV": {"+2": 0.34, "0": -0.01}, "formation_energy_with_fermi_level_in_mid_gap_eV": -0.01, "growth_for_these_energies": {"favours_the_defect": "most", "chemical_potentials_from_elements_at_0_K_eV": {"Zn": 0.0, "Mg": -1.39}, "in_equilibrium_with": ["the phases into which the crystal would decompose, in its place", "solid MgS from the Materials Project", "solid ZnS from the Materials Project"]}}, "structure": {"cell": {"a": 6.821, "b": 11.833, "c": 6.811, "beta": 109.32}, "sites": [["Mg", "4a", 0, 0.0836, 0], ["Mg", "4a", 0.001, 0.2529, 0.5003], ["Zn", "4a", 0.0017, 0.4187, 0.0016], ["S", "4a", 0.3662, 0.4156, 0.1202], ["S", "4a", 0.3795, 0.2439, 0.6211], ["S", "4a", 0.3816, 0.0777, 0.1346]], "relaxed_in": "r²SCAN", "starting_structure": "a calculated one from the Alexandria database"}, "ground_state": {"method": "r²SCAN", "program": "our DFT code", "energy_above_hull_meV_per_atom": 31, "magnetic_order": "none"}, "notes_on_the_results": {"notes": ["Charges from +2 to −2 were calculated, in a supercell of 48 atoms whose images lie 10.4 Å apart. There, at one mean-value k-point, away from Γ, VASP relaxed 20 defect structures with PBEsol, and then, with r²SCAN, the best at each charge that the defect held. A relaxation stops, often at its first step in the second functional, once it is predicted to gain under 4 meV more in the first or 8 meV in the second, and that gain is counted. One that runs out of steps may have up to 50 meV left. The size correction (after Kumagai and Oba) uses a static permittivity of 7.0. Of two sites it is on the one that is lowest at a charge of 0, by 0.00 eV in PBEsol. Its other charges were started only there, and on another site its levels may differ.", "Aligned by the mean electrostatic potential, HSE06's valence-band top lies 0.46 eV below r²SCAN's, and its conduction-band bottom 0.05 eV above r²SCAN's, whose gap is 3.59 eV with the supercell's settings. Unless it is said below, a deep level stays put while those edges move, so its depth changes by that edge's shift.", "The defect is neutral at every Fermi level, with no level in the gap. No positive state was found to be stable in the gap (though the crossing (+2/0) lies only 0.17 eV inside the valence band).", "At a charge of 0, it has 4 S at 2.35 Å, where Mg had 4 S at 2.44 Å.", "At a charge of +2 it or the atoms near it can rearrange, but the best such structure that was found misses being stable by 0.35 eV where it comes nearest: it has 4 S at 2.23 to 2.47 Å, where Mg had 4 S at 2.44 Å, and lies 0.5 Å off the site, and 2 S atoms have moved 0.9 Å off their sites, and two S have formed a bond of 2.14 Å.", "These energies put the crystal 31 meV per atom above its competing phases of other formulas, so it is taken as level with them, which narrows the chemical potentials' range or fixes them.", "With the Fermi level at the valence-band top, the formation energy is 9.37 eV at a charge of −2. By these runs that charge is never stable, and in a larger cell the defect may not keep it.", "When neutral it costs about nothing, so it mixes freely with the host."], "on_the_method": {"known_error": "This sort of defect wasn't checked systematically, but donors' levels deeper than 0.1 eV were 0.4 eV from measured ones on average, and anion vacancies' 0.6 eV; formation energies were 0.5 eV off for Schottky and Frenkel pairs, nearly all in halides, and a like calculation of neutral oxygen vacancies was 0.8 eV off."}}, "run_times": {"this_property": ["Our DFT code, r²SCAN single point (12 atoms, 36 k-points): 10 s on 4 vCPUs (Intel Xeon Platinum 8488C).", "Our DFT code, HSE06 single point with band energies (12 atoms, 3×3×3 k-mesh, bands at 2 k-points): 57 s on 16 vCPUs (AMD EPYC).", "Our DFT code, r²SCAN single point with band energies (12 atoms, 80 k-points, bands at 4 k-points): 16 s on 4 vCPUs (Intel Xeon 6975P-C).", "Our DFT code, r²SCAN DFPT Γ-point phonons, permittivity and Born charges with their ground state (12 atoms, 36 k-points, further k-points of its own for the field's response): 44 s on 16 vCPUs (AMD EPYC).", "pydefect, finite-size charge corrections, 19 runs: 2 to 4 s each on 4 vCPUs (AMD EPYC), summing to 61 s.", "Its runs, timed or not, include those on the perfect crystal, and any on an element, but not those behind its hull of competing phases."]}}